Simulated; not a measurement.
{"material": "monolayer ZrS₂ on Cu(100)", "family": "contacts to monolayer semiconductors", "design": {"channel": "ZrS2", "contact": "Cu", "face": "(100)"}, "system": "monolayer ZrS₂ on Cu(100)", "channel": "ZrS₂", "contact": "Cu", "contact_structure": "fcc", "contact_face": "(100)", "method": "One unstrained sheet on a slab of the contact, relaxed in r²SCAN+rVV10 by our DFT code, with 0.1 eV of Gaussian smearing, from a structure that the learned potential PET-MAD had chosen and relaxed. The free sheet's HSE06 band edges, with spin–orbit shifts from r²SCAN in VASP, are placed by the electrostatic potential at the sheet's innermost atoms. The values are the cells' weighted mean.", "check_against_measurements": {"summary": "Against published spectra of 18 monolayers on clean conductors (such as those of Bruix et al.), hole barriers were 0.20 eV off (root mean square, and 0.64 at worst), and the change from one channel to another 0.13 eV off, while three monolayer transistors' electron barriers (Xing et al. and Liu et al.) were 0.16 to 0.63 eV under the calculated ones. The change from one contact to another is much less sure: in those spectra it was 0.23 eV off, no better than predicting no change (0.20), and in devices, mostly of thicker flakes that were calculated as one sheet, it was 0.34 eV off against 0.42, a gain that rests on one laboratory's series, with only 5 of 14 large calculated changes measured at half their size or more. One more measured contact gave no result, as its relaxation didn't settle. A later comparison, with one spectrum each of MoSSe, WSSe, PtTe₂, phosphorene, arsenene and PbI₂ (such as that of Sakano et al.), was worse: their hole barriers were 0.38 eV off (0.73 for phosphorene), and a change of channel 0.41 eV, against 0.73 for predicting none. Beyond those, only the dichalcogenides of Mo and W, PtSe₂, InSe and GaSe were compared. The other properties, the metallic compounds and most of the other contacts weren't.", "properties": {"electron barrier": {"bar": "missed, with an error of 0.23 eV in a change of contact in spectra, against 0.20 for predicting no change, though it met the bar in devices and, over all the spectra, for a change of channel", "least_change_taken_as_resolved": "0.45 eV"}, "hole barrier": {"bar": "missed, with an error of 0.23 eV in a change of contact in spectra, against 0.20 for predicting no change, though it met the bar in devices and, over all the spectra, for a change of channel", "least_change_taken_as_resolved": "0.45 eV"}}, "failed": {"a barrier's change between two contacts, against spectra": "an error in a change of 0.23 eV, against a bar of 0.40 and 0.20 for predicting no change, though it beat that against devices"}}, "limits": "This is an ideal, clean and static contact to an undoped sheet, unlike a metal that is evaporated straight onto one. The free sheet's edges are moved rigidly, which leaves out the contact's screening of the gap and the mixing of their states. Barriers read from transistors can be far lower. Only pure Fe, Co and Ni have spin, and no charge density wave is looked for, though a contact's free top layer can relax into one. The sheet can shift one thin slab's work function by up to about 0.3 eV.", "caution": "Some of these results are doubtful; see the notes after them.", "definitions": "The electron barrier is the sheet's conduction edge less the Fermi level, and the hole barrier the Fermi level less its valence edge. The spacing is between the two facing planes of atoms. The work of separation parts the two without letting either relax.", "free_sheet": {"structure": "1T", "lattice_A": [3.678, 3.678], "ionisation_energy_eV": 7.059, "electron_affinity_eV": 5.073}, "values": {"electron_barrier_eV": 0.355, "hole_barrier_eV": 1.631, "work_function_of_slab_underside_eV": 4.68, "vacuum_level_change_on_adding_sheet_eV": 0.572, "rigid_work_of_separation_J_per_m2": 1.215, "spacing_between_outer_planes_A": 2.125}, "cells": [{"contact_thickness": "5 planes", "contact_strains": [0.012, -0.0262], "area_A2": 93.73, "weight": 0.5, "values": {"electron_barrier_eV": 0.376, "hole_barrier_eV": 1.61, "work_function_of_slab_underside_eV": 4.677, "vacuum_level_change_on_adding_sheet_eV": 0.596, "rigid_work_of_separation_J_per_m2": 1.231, "spacing_between_outer_planes_A": 2.124}, "largest_force_eV_per_A": 0.013, "structure_from_learned_potential": {"cell_A": [[7.356, 0.0, 0.0], [-0.0, 12.741, 0.0], [0.0, 0.0, 26.336]], "symbols": ["Zr", "S", "S", "Zr", "S", "S", "Zr", "S", "S", "Zr", "S", "S", "Zr", "S", "S", "Zr", "S", "S", "Zr", "S", "S", "Zr", "S", "S", "Cu", "Cu", "Cu", "Cu", "Cu", "Cu", "Cu", "Cu", "Cu", "Cu", "Cu", "Cu", "Cu", "Cu", "Cu", "Cu", "Cu", "Cu", "Cu", "Cu", "Cu", "Cu", "Cu", "Cu", "Cu", "Cu", "Cu", "Cu", "Cu", "Cu", "Cu", "Cu", "Cu", "Cu", "Cu", "Cu", "Cu", "Cu", "Cu", "Cu", "Cu", "Cu", "Cu", "Cu", "Cu", "Cu", "Cu", "Cu", "Cu", "Cu", "Cu", "Cu", "Cu", "Cu", "Cu", "Cu", "Cu", "Cu", "Cu", "Cu", "Cu", "Cu", "Cu", "Cu", "Cu", "Cu", "Cu", "Cu", "Cu", "Cu", "Cu", "Cu", "Cu", "Cu", "Cu"], "positions_A": [[6.104, 0.222, 17.762], [6.105, 2.354, 19.187], [7.916, 1.297, 16.197], [9.782, 0.251, 17.76], [9.785, 2.375, 19.175], [11.648, 1.296, 16.191], [7.93, 3.442, 17.773], [7.937, 5.5, 19.294], [9.784, 4.544, 16.338], [6.105, 6.636, 17.916], [6.105, 8.764, 19.336], [7.96, 7.678, 16.392], [11.639, 3.44, 17.77], [11.63, 5.497, 19.293], [13.463, 4.602, 16.264], [9.785, 6.627, 17.92], [9.784, 8.755, 19.331], [11.607, 7.679, 16.386], [7.943, 9.8, 17.884], [7.949, 11.98, 19.223], [9.784, 10.832, 16.338], [11.625, 9.799, 17.883], [11.615, 11.98, 19.222], [13.462, 10.773, 16.271], [4.915, 10.213, 14.184], [4.896, 7.646, 14.181], [4.916, 5.071, 14.175], [4.892, 2.529, 14.174], [4.9, 0.02, 14.169], [2.45, 10.192, 14.16], [2.456, 7.646, 14.174], [2.45, 5.104, 14.153], [2.453, 2.57, 14.119], [2.454, -0.021, 14.148], [-0.013, 10.217, 14.189], [0.012, 7.646, 14.18], [-0.014, 5.069, 14.178], [0.012, 2.529, 14.175], [0.008, 0.022, 14.168], [6.13, 11.467, 12.392], [6.13, 8.919, 12.392], [6.13, 6.371, 12.392], [6.13, 3.822, 12.392], [6.13, 1.274, 12.392], [3.678, 11.467, 12.392], [3.678, 8.919, 12.392], [3.678, 6.371, 12.392], [3.678, 3.822, 12.392], [3.678, 1.274, 12.392], [1.226, 11.467, 12.392], [1.226, 8.919, 12.392], [1.226, 6.371, 12.392], [1.226, 3.822, 12.392], [1.226, 1.274, 12.392], [0.0, 0.0, 10.576], [0.0, 10.193, 10.576], [0.0, 7.645, 10.576], [0.0, 5.097, 10.576], [0.0, 2.548, 10.576], [4.904, 0.0, 10.576], [4.904, 10.193, 10.576], [4.904, 7.645, 10.576], [4.904, 5.097, 10.576], [4.904, 2.548, 10.576], [2.452, 0.0, 10.576], [2.452, 10.193, 10.576], [2.452, 7.645, 10.576], [2.452, 5.097, 10.576], [2.452, 2.548, 10.576], [1.226, 1.274, 8.754], [1.226, 11.467, 8.754], [1.226, 8.919, 8.754], [1.226, 6.371, 8.754], [1.226, 3.822, 8.754], [6.13, 1.274, 8.754], [6.13, 11.467, 8.754], [6.13, 8.919, 8.754], [6.13, 6.371, 8.754], [6.13, 3.822, 8.754], [3.678, 1.274, 8.754], [3.678, 11.467, 8.754], [3.678, 8.919, 8.754], [3.678, 6.371, 8.754], [3.678, 3.822, 8.754], [2.452, 2.548, 7.0], [2.452, 0.0, 7.0], [2.452, 10.193, 7.0], [2.452, 7.645, 7.0], [2.452, 5.097, 7.0], [0.0, 2.548, 7.0], [0.0, 0.0, 7.0], [0.0, 10.193, 7.0], [0.0, 7.645, 7.0], [0.0, 5.097, 7.0], [4.904, 2.548, 7.0], [4.904, 0.0, 7.0], [4.904, 10.193, 7.0], [4.904, 7.645, 7.0], [4.904, 5.097, 7.0]]}, "structure_after_dft": {"cell_A": [[7.356, 0.0, 0.0], [-0.0, 12.741, 0.0], [0.0, 0.0, 26.336]], "symbols": ["Zr", "S", "S", "Zr", "S", "S", "Zr", "S", "S", "Zr", "S", "S", "Zr", "S", "S", "Zr", "S", "S", "Zr", "S", "S", "Zr", "S", "S", "Cu", "Cu", "Cu", "Cu", "Cu", "Cu", "Cu", "Cu", "Cu", "Cu", "Cu", "Cu", "Cu", "Cu", "Cu", "Cu", "Cu", "Cu", "Cu", "Cu", "Cu", "Cu", "Cu", "Cu", "Cu", "Cu", "Cu", "Cu", "Cu", "Cu", "Cu", "Cu", "Cu", "Cu", "Cu", "Cu", "Cu", "Cu", "Cu", "Cu", "Cu", "Cu", "Cu", "Cu", "Cu", "Cu", "Cu", "Cu", "Cu", "Cu", "Cu", "Cu", "Cu", "Cu", "Cu", "Cu", "Cu", "Cu", "Cu", "Cu", "Cu", "Cu", "Cu", "Cu", "Cu", "Cu", "Cu", "Cu", "Cu", "Cu", "Cu", "Cu", "Cu", "Cu", "Cu"], "positions_A": [[6.105, 0.221, 17.745], [6.105, 2.363, 19.157], [7.924, 1.291, 16.178], [9.783, 0.238, 17.739], [9.784, 2.373, 19.142], [11.643, 1.291, 16.173], [7.933, 3.443, 17.757], [7.942, 5.495, 19.285], [9.784, 4.578, 16.332], [6.105, 6.642, 17.934], [6.105, 8.762, 19.346], [7.947, 7.686, 16.394], [11.635, 3.443, 17.757], [11.625, 5.495, 19.285], [13.463, 4.614, 16.253], [9.784, 6.638, 17.925], [9.784, 8.761, 19.336], [11.62, 7.687, 16.39], [7.939, 9.797, 17.894], [7.948, 11.992, 19.205], [9.784, 10.795, 16.34], [11.628, 9.798, 17.895], [11.619, 11.991, 19.206], [13.463, 10.774, 16.265], [4.914, 10.21, 14.197], [4.89, 7.645, 14.184], [4.915, 5.068, 14.17], [4.888, 2.534, 14.168], [4.9, 0.024, 14.166], [2.45, 10.211, 14.155], [2.454, 7.636, 14.167], [2.45, 5.089, 14.148], [2.452, 2.559, 14.095], [2.453, -0.015, 14.16], [-0.012, 10.209, 14.197], [0.016, 7.645, 14.183], [-0.014, 5.068, 14.17], [0.015, 2.533, 14.17], [0.005, 0.024, 14.163], [6.13, 11.467, 12.386], [6.13, 8.919, 12.386], [6.13, 6.371, 12.386], [6.13, 3.822, 12.386], [6.13, 1.274, 12.386], [3.678, 11.467, 12.386], [3.678, 8.919, 12.386], [3.678, 6.371, 12.386], [3.678, 3.822, 12.386], [3.678, 1.274, 12.386], [1.226, 11.467, 12.386], [1.226, 8.919, 12.386], [1.226, 6.371, 12.386], [1.226, 3.822, 12.386], [1.226, 1.274, 12.386], [0.0, 0.0, 10.57], [0.0, 10.193, 10.57], [0.0, 7.645, 10.57], [0.0, 5.097, 10.57], [0.0, 2.548, 10.57], [4.904, 0.0, 10.57], [4.904, 10.193, 10.57], [4.904, 7.645, 10.57], [4.904, 5.097, 10.57], [4.904, 2.548, 10.57], [2.452, 0.0, 10.57], [2.452, 10.193, 10.57], [2.452, 7.645, 10.57], [2.452, 5.097, 10.57], [2.452, 2.548, 10.57], [1.226, 1.274, 8.763], [1.226, 11.467, 8.763], [1.226, 8.919, 8.763], [1.226, 6.371, 8.763], [1.226, 3.822, 8.763], [6.13, 1.274, 8.763], [6.13, 11.467, 8.763], [6.13, 8.919, 8.763], [6.13, 6.371, 8.763], [6.13, 3.822, 8.763], [3.678, 1.274, 8.763], [3.678, 11.467, 8.763], [3.678, 8.919, 8.763], [3.678, 6.371, 8.763], [3.678, 3.822, 8.763], [2.452, 2.548, 7.012], [2.452, 0.0, 7.012], [2.452, 10.193, 7.012], [2.452, 7.645, 7.012], [2.452, 5.097, 7.012], [0.0, 2.548, 7.012], [0.0, 0.0, 7.012], [0.0, 10.193, 7.012], [0.0, 7.645, 7.012], [0.0, 5.097, 7.012], [4.904, 2.548, 7.012], [4.904, 0.0, 7.012], [4.904, 10.193, 7.012], [4.904, 7.645, 7.012], [4.904, 5.097, 7.012]]}}, {"contact_thickness": "6 planes", "contact_strains": [0.012, -0.0262], "area_A2": 93.73, "weight": 0.5, "values": {"electron_barrier_eV": 0.334, "hole_barrier_eV": 1.653, "work_function_of_slab_underside_eV": 4.684, "vacuum_level_change_on_adding_sheet_eV": 0.549, "rigid_work_of_separation_J_per_m2": 1.199, "spacing_between_outer_planes_A": 2.126}, "largest_force_eV_per_A": 0.016, "structure_from_learned_potential": {"cell_A": [[7.356, 0.0, 0.0], [-0.0, 12.741, 0.0], [0.0, 0.0, 28.151]], "symbols": ["Zr", "S", "S", "Zr", "S", "S", "Zr", "S", "S", "Zr", "S", "S", "Zr", "S", "S", "Zr", "S", "S", "Zr", "S", "S", "Zr", "S", "S", "Cu", "Cu", "Cu", "Cu", "Cu", "Cu", "Cu", "Cu", "Cu", "Cu", "Cu", "Cu", "Cu", "Cu", "Cu", "Cu", "Cu", "Cu", "Cu", "Cu", "Cu", "Cu", "Cu", "Cu", "Cu", "Cu", "Cu", "Cu", "Cu", "Cu", "Cu", "Cu", "Cu", "Cu", "Cu", "Cu", "Cu", "Cu", "Cu", "Cu", "Cu", "Cu", "Cu", "Cu", "Cu", "Cu", "Cu", "Cu", "Cu", "Cu", "Cu", "Cu", "Cu", "Cu", "Cu", "Cu", "Cu", "Cu", "Cu", "Cu", "Cu", "Cu", "Cu", "Cu", "Cu", "Cu", "Cu", "Cu", "Cu", "Cu", "Cu", "Cu", "Cu", "Cu", "Cu", "Cu", "Cu", "Cu", "Cu", "Cu", "Cu", "Cu", "Cu", "Cu", "Cu", "Cu", "Cu", "Cu", "Cu", "Cu"], "positions_A": [[0.02, 1.53, 19.728], [0.02, 3.654, 21.144], [1.846, 2.581, 18.202], [3.7, 1.535, 19.728], [3.698, 3.662, 21.151], [5.551, 2.581, 18.198], [1.863, 4.699, 19.699], [1.855, 6.882, 21.034], [3.698, 5.672, 18.085], [0.023, 7.892, 19.569], [0.02, 10.017, 20.982], [1.888, 8.941, 18.007], [5.535, 4.699, 19.698], [5.545, 6.882, 21.034], [7.378, 5.728, 18.151], [3.701, 7.864, 19.571], [3.701, 9.997, 20.996], [5.513, 8.938, 18.002], [1.876, 11.084, 19.583], [1.865, 13.141, 21.104], [3.697, 12.244, 18.074], [5.522, 11.084, 19.579], [5.532, 13.14, 21.102], [7.379, 12.188, 18.147], [4.917, 10.175, 15.982], [4.911, 7.667, 15.981], [4.892, 5.12, 15.994], [4.917, 2.548, 15.99], [4.892, -0.026, 15.985], [2.441, 10.173, 15.983], [2.446, 7.668, 15.98], [2.464, 5.119, 15.996], [2.445, 2.548, 15.989], [2.466, -0.028, 15.985], [0.001, 10.211, 15.928], [0.001, 7.621, 15.956], [0.0, 5.096, 15.971], [0.002, 2.55, 15.979], [0.001, 0.006, 15.962], [6.13, 11.467, 14.2], [6.13, 8.919, 14.2], [6.13, 6.371, 14.2], [6.13, 3.822, 14.2], [6.13, 1.274, 14.2], [3.678, 11.467, 14.2], [3.678, 8.919, 14.2], [3.678, 6.371, 14.2], [3.678, 3.822, 14.2], [3.678, 1.274, 14.2], [1.226, 11.467, 14.2], [1.226, 8.919, 14.2], [1.226, 6.371, 14.2], [1.226, 3.822, 14.2], [1.226, 1.274, 14.2], [0.0, 0.0, 12.386], [0.0, 10.193, 12.386], [0.0, 7.645, 12.386], [0.0, 5.097, 12.386], [0.0, 2.548, 12.386], [4.904, 0.0, 12.386], [4.904, 10.193, 12.386], [4.904, 7.645, 12.386], [4.904, 5.097, 12.386], [4.904, 2.548, 12.386], [2.452, 0.0, 12.386], [2.452, 10.193, 12.386], [2.452, 7.645, 12.386], [2.452, 5.097, 12.386], [2.452, 2.548, 12.386], [1.226, 1.274, 10.574], [1.226, 11.467, 10.574], [1.226, 8.919, 10.574], [1.226, 6.371, 10.574], [1.226, 3.822, 10.574], [6.13, 1.274, 10.574], [6.13, 11.467, 10.574], [6.13, 8.919, 10.574], [6.13, 6.371, 10.574], [6.13, 3.822, 10.574], [3.678, 1.274, 10.574], [3.678, 11.467, 10.574], [3.678, 8.919, 10.574], [3.678, 6.371, 10.574], [3.678, 3.822, 10.574], [2.452, 2.548, 8.756], [2.452, 0.0, 8.756], [2.452, 10.193, 8.756], [2.452, 7.645, 8.756], [2.452, 5.097, 8.756], [0.0, 2.548, 8.756], [0.0, 0.0, 8.756], [0.0, 10.193, 8.756], [0.0, 7.645, 8.756], [0.0, 5.097, 8.756], [4.904, 2.548, 8.756], [4.904, 0.0, 8.756], [4.904, 10.193, 8.756], [4.904, 7.645, 8.756], [4.904, 5.097, 8.756], [3.678, 3.822, 7.0], [3.678, 1.274, 7.0], [3.678, 11.467, 7.0], [3.678, 8.919, 7.0], [3.678, 6.371, 7.0], [1.226, 3.822, 7.0], [1.226, 1.274, 7.0], [1.226, 11.467, 7.0], [1.226, 8.919, 7.0], [1.226, 6.371, 7.0], [6.13, 3.822, 7.0], [6.13, 1.274, 7.0], [6.13, 11.467, 7.0], [6.13, 8.919, 7.0], [6.13, 6.371, 7.0]]}, "structure_after_dft": {"cell_A": [[7.356, 0.0, 0.0], [-0.0, 12.741, 0.0], [0.0, 0.0, 28.151]], "symbols": ["Zr", "S", "S", "Zr", "S", "S", "Zr", "S", "S", "Zr", "S", "S", "Zr", "S", "S", "Zr", "S", "S", "Zr", "S", "S", "Zr", "S", "S", "Cu", "Cu", "Cu", "Cu", "Cu", "Cu", "Cu", "Cu", "Cu", "Cu", "Cu", "Cu", "Cu", "Cu", "Cu", "Cu", "Cu", "Cu", "Cu", "Cu", "Cu", "Cu", "Cu", "Cu", "Cu", "Cu", "Cu", "Cu", "Cu", "Cu", "Cu", "Cu", "Cu", "Cu", "Cu", "Cu", "Cu", "Cu", "Cu", "Cu", "Cu", "Cu", "Cu", "Cu", "Cu", "Cu", "Cu", "Cu", "Cu", "Cu", "Cu", "Cu", "Cu", "Cu", "Cu", "Cu", "Cu", "Cu", "Cu", "Cu", "Cu", "Cu", "Cu", "Cu", "Cu", "Cu", "Cu", "Cu", "Cu", "Cu", "Cu", "Cu", "Cu", "Cu", "Cu", "Cu", "Cu", "Cu", "Cu", "Cu", "Cu", "Cu", "Cu", "Cu", "Cu", "Cu", "Cu", "Cu", "Cu", "Cu"], "positions_A": [[0.02, 1.536, 19.744], [0.02, 3.66, 21.152], [1.857, 2.585, 18.212], [3.699, 1.54, 19.752], [3.698, 3.66, 21.16], [5.541, 2.586, 18.209], [1.864, 4.699, 19.709], [1.857, 6.888, 21.02], [3.697, 5.673, 18.079], [0.02, 7.881, 19.555], [0.019, 10.011, 20.959], [1.878, 8.935, 17.99], [5.532, 4.699, 19.709], [5.539, 6.888, 21.02], [7.376, 5.698, 18.155], [3.698, 7.863, 19.555], [3.698, 9.999, 20.97], [5.519, 8.934, 17.986], [1.871, 11.084, 19.572], [1.862, 13.132, 21.103], [3.697, 12.257, 18.069], [5.525, 11.084, 19.571], [5.535, 13.131, 21.103], [7.376, 12.223, 18.148], [4.921, 10.181, 15.984], [4.908, 7.668, 15.98], [4.895, 5.112, 16.01], [4.918, 2.548, 15.999], [4.893, -0.027, 15.983], [2.436, 10.18, 15.984], [2.447, 7.669, 15.978], [2.464, 5.111, 16.01], [2.437, 2.548, 15.997], [2.465, -0.027, 15.983], [-0.0, 10.206, 15.908], [-0.0, 7.628, 15.975], [0.002, 5.112, 15.969], [-0.001, 2.539, 15.98], [0.002, -0.006, 15.962], [6.13, 11.467, 14.196], [6.13, 8.919, 14.196], [6.13, 6.371, 14.196], [6.13, 3.822, 14.196], [6.13, 1.274, 14.196], [3.678, 11.467, 14.196], [3.678, 8.919, 14.196], [3.678, 6.371, 14.196], [3.678, 3.822, 14.196], [3.678, 1.274, 14.196], [1.226, 11.467, 14.196], [1.226, 8.919, 14.196], [1.226, 6.371, 14.196], [1.226, 3.822, 14.196], [1.226, 1.274, 14.196], [0.0, 0.0, 12.378], [0.0, 10.193, 12.378], [0.0, 7.645, 12.378], [0.0, 5.097, 12.378], [0.0, 2.548, 12.378], [4.904, 0.0, 12.378], [4.904, 10.193, 12.378], [4.904, 7.645, 12.378], [4.904, 5.097, 12.378], [4.904, 2.548, 12.378], [2.452, 0.0, 12.378], [2.452, 10.193, 12.378], [2.452, 7.645, 12.378], [2.452, 5.097, 12.378], [2.452, 2.548, 12.378], [1.226, 1.274, 10.573], [1.226, 11.467, 10.573], [1.226, 8.919, 10.573], [1.226, 6.371, 10.573], [1.226, 3.822, 10.573], [6.13, 1.274, 10.573], [6.13, 11.467, 10.573], [6.13, 8.919, 10.573], [6.13, 6.371, 10.573], [6.13, 3.822, 10.573], [3.678, 1.274, 10.573], [3.678, 11.467, 10.573], [3.678, 8.919, 10.573], [3.678, 6.371, 10.573], [3.678, 3.822, 10.573], [2.452, 2.548, 8.763], [2.452, 0.0, 8.763], [2.452, 10.193, 8.763], [2.452, 7.645, 8.763], [2.452, 5.097, 8.763], [0.0, 2.548, 8.763], [0.0, 0.0, 8.763], [0.0, 10.193, 8.763], [0.0, 7.645, 8.763], [0.0, 5.097, 8.763], [4.904, 2.548, 8.763], [4.904, 0.0, 8.763], [4.904, 10.193, 8.763], [4.904, 7.645, 8.763], [4.904, 5.097, 8.763], [3.678, 3.822, 7.007], [3.678, 1.274, 7.007], [3.678, 11.467, 7.007], [3.678, 8.919, 7.007], [3.678, 6.371, 7.007], [1.226, 3.822, 7.007], [1.226, 1.274, 7.007], [1.226, 11.467, 7.007], [1.226, 8.919, 7.007], [1.226, 6.371, 7.007], [6.13, 3.822, 7.007], [6.13, 1.274, 7.007], [6.13, 11.467, 7.007], [6.13, 8.919, 7.007], [6.13, 6.371, 7.007]]}}], "notes_on_the_results": {"notes": ["the sheet is chemically bound, by over 1 J/m², so mixed states may lie in its gap, and the barriers only say where the free sheet's edges would lie"]}, "run_times": ["starting structure from the learned potential PET-MAD, 2 runs (99 to 114 atoms): 66 to 75 s each on 16 vCPUs (AMD EPYC).", "r²SCAN+rVV10 relaxation in our DFT code, 2 runs (99 to 114 atoms): 366 to 590 s each on 60 vCPUs (AMD EPYC).", "r²SCAN+rVV10 single point in our DFT code, 2 runs (99 to 114 atoms): 290 to 302 s each on 60 vCPUs (Intel Xeon).", "r²SCAN+rVV10 single points on the whole and its two parts in our DFT code, 2 runs (99 to 114 atoms): 127 to 360 s each on 60 vCPUs (AMD EPYC)."]}